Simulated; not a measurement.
{"formula": "La2RhGa3", "space_group": "Cm", "property": "Bader charges", "method": {"name": "r²SCAN, with Bader's analysis of the density", "program": "our DFT code", "known_error": "In our tests on over 100 crystals, our DFT code's and VASP's mean charges of an element differed by 0.01 e in the median, and by about 0.3 e at most, in perchlorates, where our DFT code's match a calculation with all the electrons."}, "notes": ["Sites are numbered by element in the order of the structure's list, and are given only where an element's atoms differ by 0.05 e or more.", "A Bader charge is not an oxidation state: in a salt it's usually smaller, and in an alloy it also counts how the atoms share the space.", "Our own script averages the atoms' charges, and gives any maximum of the density on a bond between two like atoms of a non-metal or metalloid to those atoms.", "Electrons between the atoms, as in an electride, count as an atom's unless the density has a maximum there."], "structure": {"cell": {"a": 11.373, "b": 4.215, "c": 7.331, "beta": 129.91}, "sites": [["La", "2a", 0, 0, 0], ["La", "2a", 0.1148, 0, 0.5959], ["Rh", "2a", 0.4074, 0, 0.6166], ["Ga", "2a", 0.3615, 0, 0.2099], ["Ga", "2a", 0.7016, 0, -0.0119], ["Ga", "2a", 0.7585, 0, 0.4078]], "relaxed_in": "r²SCAN", "starting_structure": "a calculated one from the Alexandria database"}, "values": {"mean_charges_e": {"La": 1.39, "Rh": -1.29, "Ga": -0.5}, "charges_of_unlike_sites_e": {"Ga1": -0.53, "Ga2": -0.69, "Ga3": -0.27}, "mean_basin_volumes_Å3": {"La": 23.4, "Rh": 24.1, "Ga": 21.3}}, "ground_state": {"method": "r²SCAN", "program": "our DFT code", "energy_above_hull_meV_per_atom": 83, "magnetic_order": "none"}, "run_times": {"this_property": ["Our DFT code, r²SCAN single point with Bader charges (6 atoms, 672 k-points): 73 s on 4 vCPUs (AMD EPYC)."]}}